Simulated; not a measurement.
{"formula": "TiNbO4", "space_group": "P-1", "property": "band gap and magnetic moments under pressure", "method": {"name": "r²SCAN+U (U = 1.4 eV on Ti), from cells of slightly less and more volume with the shape and atoms relaxed, at 0 K", "program": "dft", "known_error": "In our tests of r²SCAN on nine mostly stiff crystals without moments, the gap's dE/d ln V was on average 1.0 eV from the measured one and its dE/dP 7 meV per GPa, though a soft crystal's error per GPa can be many times that, and those tests say nothing of a magnet's slopes."}, "notes": ["The remaining notes are on the crystal's structure and ground state.", "r²SCAN+U can choose the wrong magnetic order, or give one to a crystal that really has none.", "A U can give moments to a compound with one d electron that really has none, as it does the metal SrVO₃, and VO₂, whose ions really pair.", "With a U, an order of the d orbitals can distort a crystal far more than it really does."], "structure": {"cell": {"a": 4.728, "b": 5.08, "c": 5.64, "alpha": 90.3, "beta": 91.18, "gamma": 90.65}, "sites": [["Ti", "2i", 0.0054, 0.2543, 0.1648], ["Nb", "2i", 0.4938, 0.2461, 0.6804], ["O", "2i", 0.228, 0.9049, 0.1162], ["O", "2i", 0.2383, 0.4125, 0.88], ["O", "2i", 0.2772, 0.4227, 0.3838], ["O", "2i", 0.2809, 0.9257, 0.6139]], "relaxed_in": "r²SCAN+U (U = 1.4 eV on Ti)", "starting_structure": "a calculated one from the Alexandria database"}, "values": {"gap_slope_with_pressure_meV_per_GPa": -23.0, "gap_slope_with_log_volume_eV": 4.43, "least_direct_gap_slope_with_log_volume_eV": 4.43, "log_moment_slope_with_log_volume": 0.23, "hydrostatic_bulk_modulus_GPa": 193}, "ground_state": {"method": "r²SCAN+U", "program": "dft", "energy_above_hull_meV_per_atom": 0, "band_gap_eV": 1.1, "magnetic_order": "antiferromagnetic"}, "notes_on_the_results": {"notes": ["With 2% less and more volume (steps of 0.02 in ln V), and the shape and atoms relaxed, in the same magnetic order, the pressure changes by +3.99 and −3.72 GPa, which is a bulk modulus of 193 GPa. Each 1% of volume changes a by 0.29%, b by 0.35% and c by 0.36%, and the angles too.", "The r²SCAN+U gap changes by −86 meV when squeezed and by +91 meV when stretched, so dE/d ln V is 4.43 eV and dE/dP is −23.0 meV per GPa.", "The least direct gap changes by −86 meV when squeezed and by +91 meV when stretched, so its dE/d ln V is 4.43 eV and its dE/dP is −23.0 meV per GPa.", "The integral of the spin density's size, which is 0.18 μB per atom, changes by −0.45% when squeezed and by +0.46% when stretched, so d ln m/d ln V is 0.23.", "The remaining notes are on the crystal's structure and ground state.", "The crystal's relaxation began in space group P2/c with 12 atoms in the primitive cell, and didn't keep that symmetry."]}, "run_times": {"this_property": ["r²SCAN+U relaxation in a fixed cell, 11 runs (24 atoms, 160 k-points, spin-polarised): from 26 s (1 step) to 3.5 min (8 steps) on 16 vCPUs, summing to 21 min.", "r²SCAN+U single point with band energies, 3 runs (24 atoms, 160 k-points, spin-polarised): from 25 s (bands at 61 k-points) to 66 s (bands at 62 k-points) on 16 vCPUs, summing to 2.0 min.", "Together these used 6.2 vCPU-hours."]}}